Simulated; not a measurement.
{"formula": "V2AuC", "space_group": "R-3m", "property": "Mössbauer parameters", "of": {"nucleus": "197Au"}, "method": {"name": "r²SCAN", "program": "dft", "known_error": "Those of linear gold(I) were 11 to 38% too small, and those of square-planar gold(III) up to 1.9 mm/s off, most of all where the measured one is near zero."}, "notes": ["Spin–orbit coupling is left out, which can move the gradients at and beside Au. In our tests it moved some heavy elements' by next to nothing, and Bi's in Bi₂Se₃ by over half.", "The line was fitted to shifts from −1.47 to +2.45 mm/s, so one outside that range may be further off."], "structure": {"cell": {"a": 2.943, "c": 19.858}, "sites": [["V", "6c", 0, 0, 0.2201], ["Au", "3a", 0, 0, 0], ["C", "3b", 0, 0, 0.5]], "relaxed_in": "r²SCAN", "starting_structure": "a calculated one from the Alexandria database"}, "values": {"sites": {"Au": {"isomer_shift_mm_per_s": null, "quadrupole_splitting_mm_per_s": -1.7, "Vzz_1e21_V_per_m2": -16.1, "asymmetry": 0, "Vzz_axis": "along c"}}}, "ground_state": {"method": "r²SCAN", "program": "dft", "energy_above_hull_meV_per_atom": 17, "magnetic_order": "none"}, "notes_on_the_results": {"notes": ["The parameters are for atoms at rest. Velocities are for the γ ray of 77.3 keV. The splitting has the sign of eQVzz, for the ground level's tabulated quadrupole moment Q of +547 mb (Stone, IAEA, INDC(NDS)-0833, 2021).", "At Au the isomer shift comes out as +3.08 mm/s.", "By Löwdin's projections in the DFT code, Au's d orbitals hold 9.62 electrons, and dxy + dx²−y² − (dxz + dyz)/2 − dz² is +0.09, with z along the axis of Vzz. These counts move charge from anions to cations, so they compare only between sites with like neighbours, and to about 0.03 electron. A positive imbalance makes Vzz more positive, but uneven p orbitals, which aren't counted, often outweigh it.", "The isomer shift is against a source in Pt, from the density at the nucleus by a straight line that is fitted to the measured shifts of 12 sites. It misses those by nearly a fifth of their range, so the shift isn't given as a value."]}, "run_times": {"this_property": ["r²SCAN single point with electric field gradients (4 atoms, 25,600 k-points): 3.8 min on 4 vCPUs (Intel Xeon).", "r²SCAN single point with electric field gradients on a coarser k-mesh as a check (4 atoms, 10,584 k-points): 80 s on 4 vCPUs (Intel Xeon).", "r²SCAN single point (4 atoms, 5,488 k-points): 25 s on 4 vCPUs (AMD EPYC).", "Together these used 22 vCPU-minutes."]}}